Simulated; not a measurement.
{"reaction": "GeH3I → GeH3 + I", "what": "Loss of I from iodogermane as a radical, in the gas", "about": "Each species is calculated as one uncharged molecule in vacuum, in its lowest form found, whatever its form in a real solid, liquid or vapour. Molecules are chosen to fill series, and some have never been made.", "series": ["Loss of I from MH3I as a radical, in the gas", "Loss of X from GeH3X as a radical, in the gas", "Loss of I from GeIZ3 as a radical, in the gas", "Loss of I from GeIₙH₄₋ₙ as a radical, in the gas"], "method": {"program": "The DFT code, in Gaussian basis sets, with all electrons and scalar relativity (X2C).", "structures": "Shapes, conformers and spins were searched with the learned potential OrbMol-v2. The lowest few of each spin were then relaxed in PBE0-D3(BJ), which also gave the harmonic vibrations. That used x2c-TZVPPall on C and H, and the energies' basis on other atoms.", "energies": "Single points on those structures, each with a search for lower electronic states, in x2c-TZVPPall (quadruple zeta from K on) with added diffuse functions, and with no counterpoise correction. Open shells are unrestricted, and so is a singlet where that lowers it. Each species has the spin that is lowest in ωB97M-V, which is the main method. ωB97M(2) is a double hybrid.", "CCSD(T)": "On restricted Hartree–Fock orbitals, in x2c-TZVPPall, plus MP2's change on going to x2c-QZVPPall with added diffuse functions. Hf to Hg instead have cc-pwCVTZ-PP and cc-pwCVQZ-PP, with core potentials. The valence is correlated, with any shells just under it, and the rest is frozen. It isn't extrapolated to a complete basis.", "thermal_terms": "An ideal gas at 1 bar, of rigid rotors with PBE0-D3(BJ)'s unscaled harmonic vibrations. The entropy of modes under about 100 cm⁻¹ is damped by Grimme's formula. Only one conformer counts, so entropies and free energies of floppy molecules are rough. All the methods share these terms, and the spin–orbit shift.", "charges_and_bond_orders": "Intrinsic charges and spin populations come from the DFT code's own form of intrinsic atomic orbitals, and bond orders are Wiberg–Mayer indices in similar orbitals.", "spin_orbit_coupling": "Its shift is that of self-consistent two-component PBE0, in a triple-zeta basis with spin–orbit core potentials on heavy atoms. A light degenerate radical has its first-order lowering instead, and a free F, Cl or Br atom has its hydride's shift plus that lowering (an atom's from the DFT code's built-in PBE atom)."}, "check_against_measurements": "On 36 measured main-group bond enthalpies (nearly all to H, halogens or alkyls, and none of them to Ga or In), ωB97M-V is off by a mean of 10 kJ/mol (3.1%), and passes the marks that were set beforehand. Its changes between like molecules are 18% off, and 40 of the 40 clear ones have the right sign. The other methods' mean errors are PBE0-D3(BJ) 4.7% on 39, r²SCAN-D4 5.4% on 39, ωB97M(2) 3.3%, CCSD(T) 3.3% on 38. Cases that the two ωB97M functionals were probably fitted to don't count for those.", "check_of_the_search": "Of 139 random reactions that were searched again, with 2.5 times the effort and other random starts, 0 of 263 species and 2 of 32 saddles came out over 4 kJ/mol lower. The largest fall in a barrier was 41 kJ/mol (13%). The reaction enthalpies moved by a mean of 0.1 kJ/mol (0.04%). That leaves out 1 whose repeat hadn't ended.", "products_less_reactants": {"enthalpy_at_298_K_kJ_per_mol": {"ωB97M-V": 263.3, "PBE0-D3(BJ)": 275.2, "r²SCAN-D4": 268.0, "ωB97M(2)": 278.2, "CCSD(T)": 274.6}, "agreement": "The 5 values agree on its sign. They span 15 kJ/mol, or 6% of ωB97M-V's.", "its_parts_kJ_per_mol": {"ωB97M-V electronic energy": 300.5, "spin–orbit shift": -31.4, "PBE0-D3(BJ) zero-point energy": -9.8, "heating to 298 K": 4.0}, "PBE0-D3(BJ)_entropy_at_298_K_J_per_mol_K": 126, "ωB97M-V_Gibbs_energy_at_1_bar_kJ_per_mol": {"298 K": 226, "500 K": 200, "700 K": 174}, "D3(BJ)_dispersion's_part_of_PBE0's_value_kJ_per_mol": 5.5}, "the_broken_bond_in_PBE0-D3(BJ)": {"ligand": "I", "distances_Å": {"Ge–I": 2.515}, "bond_order": 0.99, "relaxed_force_constant_N_per_m": 171, "ligand's_intrinsic_charge_e": -0.19, "ligand's_Bader_charge_e": -0.39, "electronic_energy_to_part_the_unrelaxed_fragments_kJ_per_mol": 312, "their_relaxation_afterwards_kJ_per_mol": {"the rest": 0, "the ligand": 0}}, "ceilings_on_the_rate": {"method": "A rough ceiling, as no path was searched: the equilibrium constant, times the rate at which the two products would rejoin if every collision of hard spheres 5 Å across did so, and at most kT/h. A barrier to rejoining, a change of spin or the need to line up makes the real rate lower, perhaps by powers of ten. It's the forward rate alone, in the high-pressure limit, so a small molecule at a reactor's pressure can be far slower, and a surface far faster. The rates aren't checked against measurements, and an error of 10 kJ/mol changes one 8-fold at 300 °C. The methods share their entropies, whose error can be tenfold too, and isn't in the spread.", "200 °C": {"log10_of_the_rate_per_s": {"ωB97M-V": -12.7, "PBE0-D3(BJ)": -14.0, "r²SCAN-D4": -13.2, "ωB97M(2)": -14.3, "CCSD(T)": -13.9}, "spread_across_methods_in_powers_of_ten": 1.6, "in_ωB97M-V": {"set_by": "the products' parting", "ΔH_kJ_per_mol": 264, "log10_of_the_prefactor_of_exp(−ΔH/RT)_per_s": 16.4}}, "300 °C": {"log10_of_the_rate_per_s": {"ωB97M-V": -7.7, "PBE0-D3(BJ)": -8.7, "r²SCAN-D4": -8.1, "ωB97M(2)": -9.0, "CCSD(T)": -8.7}, "spread_across_methods_in_powers_of_ten": 1.4, "in_ωB97M-V": {"set_by": "the products' parting", "ΔH_kJ_per_mol": 264, "log10_of_the_prefactor_of_exp(−ΔH/RT)_per_s": 16.4}}, "400 °C": {"log10_of_the_rate_per_s": {"ωB97M-V": -4.1, "PBE0-D3(BJ)": -5.0, "r²SCAN-D4": -4.5, "ωB97M(2)": -5.3, "CCSD(T)": -5.0}, "spread_across_methods_in_powers_of_ten": 1.2, "in_ωB97M-V": {"set_by": "the products' parting", "ΔH_kJ_per_mol": 264, "log10_of_the_prefactor_of_exp(−ΔH/RT)_per_s": 16.3}}}, "species": [{"species": "GeH3I", "name": "iodogermane", "formula": "H3GeI", "spin": "singlet", "starts_relaxed": {"by the learned potential": 16, "by DFT, until clearly higher": 3}, "in_PBE0-D3(BJ)": {"bonds_to_the_centre": [{"ligand": "H", "count": 3, "distances_Å": {"Ge–H": 1.522}, "bond_order": 0.95, "relaxed_force_constant_N_per_m": 275, "ligand's_intrinsic_charge_e": -0.07}, {"ligand": "I", "count": 1, "distances_Å": {"Ge–I": 2.515}, "bond_order": 0.99, "relaxed_force_constant_N_per_m": 171, "ligand's_intrinsic_charge_e": -0.19}], "angles_degrees": {"H–Ge–H": [111, 112], "H–Ge–I": [107]}, "centre's_charge_e": {"intrinsic": 0.39, "Bader": 1.33}, "dipole_moment_D": 1.73, "highest_filled_level_eV": -7.57, "orbital_gap_eV": 6.3, "zero_point_energy_kJ_per_mol": 62.4, "entropy_at_298_K_J_per_mol_K": 284, "strongest_harmonic_infrared_bands_[cm⁻¹,km/mol]": [[250, 17], [814, 261], [875, 70], [2165, 61], [2181, 157]], "atoms_Å": "Ge 0.000 0.000 0.000; H -1.447 -0.473 0.034; H 0.457 0.496 1.365; H 0.219 1.053 -1.078; I 1.423 -1.987 -0.594"}}, {"species": "GeH3", "name": "germanium trihydride", "formula": "H3Ge", "spin": "doublet", "⟨S²⟩_in_ωB97M-V": 0.751, "starts_relaxed": {"by the learned potential": 16, "by DFT, until clearly higher": 3}, "in_PBE0-D3(BJ)": {"bonds_to_the_centre": [{"ligand": "H", "count": 3, "distances_Å": {"Ge–H": 1.531}, "bond_order": 0.98, "relaxed_force_constant_N_per_m": 261, "ligand's_intrinsic_charge_e": -0.07}], "angles_degrees": {"H–Ge–H": [111]}, "centre's_charge_e": {"intrinsic": 0.21, "Bader": 0.98}, "centre's_intrinsic_spin_population": 0.97, "dipole_moment_D": 0.02, "highest_filled_level_eV": -6.28, "orbital_gap_eV": 3.5, "zero_point_energy_kJ_per_mol": 52.6, "entropy_at_298_K_J_per_mol_K": 230, "strongest_harmonic_infrared_bands_[cm⁻¹,km/mol]": [[697, 41], [858, 100], [2096, 14], [2142, 283]], "atoms_Å": "Ge 0.000 0.000 0.000; H -1.111 -0.764 -0.724; H 1.319 -0.076 -0.774; H -0.406 1.453 0.260"}}, {"species": "I", "name": "iodine atom", "formula": "I", "smiles": "[I]", "spin": "doublet", "⟨S²⟩_in_ωB97M-V": 0.753}], "run_times": ["search over shapes, conformers and spins, with the learned potential OrbMol-v2, 2 runs (4 to 5 atoms): 13 to 18 s each on 4 vCPUs (AMD EPYC, Intel Xeon).", "PBE0-D3(BJ) relaxations and vibrations, in the DFT code, 3 runs (1 to 5 atoms): 6 to 184 s each on 4 vCPUs (AMD EPYC).", "single points in four functionals, with PBE0's charges and bond orders, in the DFT code, 3 runs (1 to 5 atoms): 7 to 60 s each on 4 vCPUs (AMD EPYC).", "PBE0 single points without and with spin–orbit coupling, in the DFT code, 3 runs (1 to 5 atoms): 4 to 10 s each on 4 vCPUs (AMD EPYC).", "CCSD(T) in a triple-zeta basis, and MP2 in a quadruple-zeta one, in the DFT code (5 atoms): 15 s on 8 vCPUs (AMD EPYC).", "CCSD(T) in a triple-zeta basis, and MP2 in a quadruple-zeta one, in the DFT code, 2 runs (1 to 4 atoms): 5 s each on 4 vCPUs (AMD EPYC).", "PBE0-D3(BJ) single points of the two unrelaxed fragments, in the DFT code (4 atoms): 5 s on 4 vCPUs (AMD EPYC)."]}